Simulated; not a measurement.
{"formula": "Mg16AgAl12", "space_group": "R3m", "property": "relaxed structure and formation energy", "method": {"name": "r²SCAN", "program": "dft", "known_error": "On alloys and other crystals with few anions or none in our tests, it missed measured formation enthalpies by 0.05 eV per atom and volumes by 1.5% on average. Its competing phases and elements may have used any of our builds. Put on one zero, their energies agreed within 0.13 meV per atom in nine of ten, but about one magnetic run in fifty ended in another state."}, "notes": ["A learned potential took the relaxation's first steps, and DFT finished it. No distortion of lower symmetry was looked for, except any that an order of spins or orbitals brings, so the crystal may be unstable against one.", "The hull is built from a list of measured and predicted phases of these elements, in the same method. Most of those were relaxed by a learned potential and then loosely by DFT, which in a few left the potential's cell as it was.", "In our tests the cohesive energies of 22 transition metals missed by 0.4 eV per atom on average, and a compound carries its elements' errors in proportion.", "The states at the Fermi level are averaged over about 0.1 eV.", "A label such as Mg1 counts that element's sites, in the structure's order.", "The formation energy is relative to hcp Mg, fcc Ag and fcc Al.", "The relaxed crystal is itself among the listed phases, one from the Materials Project."], "caution": "Some of these results are doubtful; see the notes after them.", "structure": {"cell": {"a": 14.631, "c": 9.17}, "sites": [["Mg", "3a", 0, 0, 0], ["Mg", "9b", 0.0976, 0.9024, 0.4955], ["Mg", "9b", 0.1164, 0.8836, 0.8897], ["Mg", "9b", 0.2003, 0.7997, 0.1199], ["Mg", "18c", 0.0408, 0.3603, 0.3656], ["Ag", "3a", 0, 0, 0.3046], ["Al", "9b", 0.208, 0.792, 0.6102], ["Al", "9b", 0.2706, 0.7294, 0.3761], ["Al", "18c", 0.0007, 0.1848, 0.1867]], "relaxed_in": "r²SCAN", "before_relaxation": {"source": "a calculated one from the Alexandria database", "space_group": "R3m", "cell": {"a": 14.781, "c": 9.174}, "sites": [["Mg", "3a", 0, 0, 0], ["Mg", "9b", 0.0975, 0.9025, 0.4933], ["Mg", "9b", 0.1154, 0.8846, 0.8869], ["Mg", "9b", 0.2, 0.8, 0.1171], ["Mg", "18c", 0.0419, 0.3608, 0.3639], ["Ag", "3a", 0, 0, 0.3091], ["Al", "9b", 0.2076, 0.7924, 0.6082], ["Al", "9b", 0.2709, 0.7291, 0.3745], ["Al", "18c", 0.0008, 0.1842, 0.1836]]}}, "values": {"formation_energy_eV_per_atom": -0.015, "energy_above_hull_meV_per_atom": 18, "cohesive_energy_eV_per_atom": 2.54, "band_gap_eV": 0.0, "states_at_fermi_level_per_eV_per_atom": 0.3, "unenhanced_sommerfeld_coefficient_mJ_per_K2_per_mol_of_atoms": 0.72, "density_g_per_cm3": 2.4, "volume_Å3_per_atom": 19.54, "magnetic_order": "none", "dimensions_of_bonding": 3, "is_polar": true, "nearest_neighbours_Å": {"Al–Al": 2.67, "Mg–Ag": 2.79, "Mg–Al": 2.85, "Mg–Mg": 3.0}, "neighbours": {"Mg1": "1 Ag at 2.79 Å, 12 Al (3 at 3.10, 6 at 3.20 and 3 at 3.22 Å) and 3 Mg at 3.12 Å", "Mg2": "5 Al (2 at 2.93, 1 at 2.99 and 2 at 3.14 Å), 1 Ag at 3.03 Å and 6 Mg (2 at 3.05, 2 at 3.15 and 2 at 3.24 Å)", "Mg3": "6 Mg (4 at 3.00 to 3.12 and 2 at 3.52 Å) and 9 Al at 3.04 to 3.46 Å", "Mg4": "5 Al (1 at 2.95, 2 at 2.98 and 2 at 3.11 Å) and 7 Mg at 3.00 to 3.12 Å", "Mg5": "5 Al at 2.85 to 3.11 Å and 8 Mg at 3.02 to 3.52 Å", "Ag": "4 Mg (1 at 2.79 and 3 at 3.03 Å) and 6 Al at 2.91 Å", "Al1": "3 Al (1 at 2.67 and 2 at 2.74 Å) and 9 Mg at 2.93 to 3.46 Å [distorted icosahedron]", "Al2": "3 Al (1 at 2.67 and 2 at 2.75 Å) and 8 Mg at 2.93 to 3.10 Å", "Al3": "3 Al (1 at 2.68, 1 at 2.71 and 1 at 2.74 Å), 8 Mg at 2.85 to 3.46 Å and 1 Ag at 2.91 Å [distorted icosahedron]"}, "lowest_mixture_of_other_formulas": [{"formula": "Mg3Al2", "space_group": "P4_132", "share_of_atoms": 0.754, "formation_energy_eV_per_atom": -0.018, "structure_is_from": "OQMD"}, {"formula": "MgAl2", "space_group": "P6_3/mmc", "share_of_atoms": 0.142, "formation_energy_eV_per_atom": -0.012, "structure_is_from": "the Materials Project"}, {"formula": "Mg3Ag2Al", "space_group": "Fd-3m", "share_of_atoms": 0.103, "formation_energy_eV_per_atom": -0.174, "structure_is_by_analogy": true}], "energy_above_that_mixture_meV_per_atom": 18}, "notes_on_the_results": {"notes": ["Another structure of this formula, one from the Materials Project in space group Cm, lies 12 meV per atom below the crystal. That structure has a formation energy of −0.028 eV per atom and 19.5 Å³ per atom, and is listed with 29 atoms in its primitive cell. On its own mesh of k-points, that structure's gap is zero in r²SCAN.", "No moments survive from a start with parallel spins."]}, "run_times": {"relaxation_and_ground_state": ["The learned potential PET-MAD, first guess at the structure, which DFT may not use (29 atoms): 14 s on 4 vCPUs (AMD EPYC).", "r²SCAN single point, 2 runs (29 atoms): 35 s (4×4×4 k-mesh, light settings) and 62 s (3×3×3 k-mesh, spin-polarised) on 4 vCPUs (Intel Xeon).", "r²SCAN single point, 2 runs (29 atoms): 14 s (6×6×6 k-mesh) and 18 s (4×4×4 k-mesh, spin-polarised, light settings) on 16 vCPUs.", "r²SCAN relaxation, 2 runs (29 atoms): 18 s (80 k-points, 5 steps) and 53 s (6×6×6 k-mesh, 4 steps) on 16 vCPUs (Intel Xeon).", "r²SCAN single point with band energies (29 atoms, 5×5×5 k-mesh, bands at 66 k-points): 42 s on 16 vCPUs (Intel Xeon).", "Together these used 46 vCPU-minutes."]}}